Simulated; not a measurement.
{"formula": "C5H3BrOS", "space_group": "P2_1/c", "property": "Bader charges", "method": {"name": "r²SCAN+rVV10, with Bader's analysis of the density", "program": "our DFT code", "known_error": "In our tests on over 100 crystals, our DFT code's and VASP's mean charges of an element differed by 0.01 e in the median, and by about 0.3 e at most, in perchlorates, where our DFT code's match a calculation with all the electrons."}, "notes": ["Sites are numbered by element in the order of the structure's list, and are given only where an element's atoms differ by 0.05 e or more.", "A Bader charge is not an oxidation state: in a salt it's usually smaller, and in an alloy it also counts how the atoms share the space.", "Our own script averages the atoms' charges, and gives any maximum of the density on a bond between two like atoms of a non-metal or metalloid to those atoms.", "The remaining notes are on the crystal's structure and ground state.", "In a crystal of molecules, the gap in r²SCAN+rVV10 was typically 35 to 45% narrower than by G₀W₀ in our tests."], "structure": {"cell": {"a": 4.058, "b": 8.447, "c": 16.957, "beta": 90.17}, "sites": [["C", "4e", 0.0159, 0.1795, 0.3908], ["C", "4e", 0.0892, 0.6782, 0.5779], ["C", "4e", 0.2167, 0.0633, 0.4302], ["C", "4e", 0.2662, 0.5893, 0.6337], ["C", "4e", 0.2968, 0.6628, 0.7058], ["H", "4e", 0.0368, 0.6417, 0.5181], ["H", "4e", 0.2871, 0.0953, 0.4913], ["H", "4e", 0.4163, 0.6196, 0.7586], ["O", "4e", 0.3094, 0.5608, 0.9002], ["S", "4e", 0.108, 0.6571, 0.206], ["Br", "4e", 0.4374, 0.1135, 0.1123]], "relaxed_in": "r²SCAN+rVV10", "starting_structure": "a measured one from the Crystallography Open Database"}, "values": {"mean_charges_e": {"C": 0.1, "H": 0.12, "O": -1.19, "S": 0.36, "Br": -0.02}, "charges_of_unlike_sites_e": {"C1": -0.23, "C2": 0.01, "C3": 1.01, "C4": -0.05, "C5": -0.23, "H1": 0.11, "H2": 0.08, "H3": 0.16}, "mean_basin_volumes_Å3": {"C": 10.1, "H": 5.9, "O": 18.7, "S": 24.0, "Br": 33.8}}, "ground_state": {"method": "r²SCAN+rVV10", "program": "our DFT code", "energy_above_hull_meV_per_atom": 317, "magnetic_order": "none"}, "run_times": {"this_property": ["Our DFT code, r²SCAN+rVV10 single point with Bader charges (44 atoms, 80 k-points): 23 s on 16 vCPUs (Intel Xeon)."]}}